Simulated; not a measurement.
{"formula": "C8H4K2O4", "space_group": "P2_1/c", "property": "band gap under pressure", "method": {"name": "r²SCAN+rVV10, from cells of slightly less and more volume with the shape and atoms relaxed, at 0 K", "program": "dft", "known_error": "In our tests of r²SCAN on nine mostly stiff crystals without moments, the gap's dE/d ln V was on average 1.0 eV from the measured one and its dE/dP 7 meV per GPa, though a soft crystal's error per GPa can be many times that."}, "notes": ["The remaining notes are on the crystal's structure and ground state.", "The gap in r²SCAN+rVV10 is typically 20 to 30% too narrow, by our tests."], "caution": "Some of these results are doubtful; see the notes after them.", "structure": {"cell": {"a": 10.574, "b": 3.841, "c": 11.412, "beta": 114.55}, "sites": [["K", "4e", 0.1095, 0.1858, 0.1617], ["H", "4e", 0.3525, 0.7774, 0.7928], ["H", "4e", 0.4063, 0.1031, 0.6627], ["C", "4e", 0.2173, 0.714, 0.9469], ["C", "4e", 0.3635, 0.5998, 0.9748], ["C", "4e", 0.4174, 0.6543, 0.8835], ["C", "4e", 0.4476, 0.0567, 0.5916], ["O", "4e", 0.1455, 0.6646, 0.3362], ["O", "4e", 0.1745, 0.6813, 0.0344]], "relaxed_in": "r²SCAN+rVV10", "starting_structure": "a measured one from the Crystallography Open Database"}, "values": {"gap_slope_with_pressure_meV_per_GPa": -32.7, "gap_slope_with_log_volume_eV": 0.69, "least_direct_gap_slope_with_log_volume_eV": 0.6, "hydrostatic_bulk_modulus_GPa": 21.2}, "ground_state": {"method": "r²SCAN+rVV10", "program": "dft", "energy_above_hull_meV_per_atom": 122, "band_gap_eV": 3.65, "magnetic_order": "none"}, "notes_on_the_results": {"notes": ["With 2% less and more volume (steps of 0.02 in ln V), and the shape and atoms relaxed, the pressure changes by +0.44 and −0.40 GPa, which is a bulk modulus of 21.2 GPa. Each 1% of volume changes a by −0.05%, b by 0.58% and c by 0.26%, and the angles too.", "The r²SCAN+rVV10 gap changes by −16 meV when squeezed and by +11 meV when stretched, so dE/d ln V is 0.69 eV and dE/dP is −32.7 meV per GPa.", "The least direct gap changes by −13 meV when squeezed and by +11 meV when stretched, so its dE/d ln V is 0.60 eV and its dE/dP is −28.3 meV per GPa.", "A slope of under 1 eV in the volume is within the method's error, so even its sign is unsure."]}, "run_times": {"this_property": ["r²SCAN+rVV10 relaxation in a fixed cell, 7 runs (36 atoms, 100 k-points): from 15 s (3 steps) to 36 s (7 steps) on 16 vCPUs (AMD EPYC), summing to 3.2 min.", "r²SCAN+rVV10 single point with band energies, 3 runs (36 atoms, 24 k-points): from 11 s (bands at 33 k-points) to 11 s (bands at 32 k-points) on 16 vCPUs (AMD EPYC), summing to 33 s.", "Together these used 60 vCPU-minutes."]}}